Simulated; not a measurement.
{"formula": "Tl", "space_group": "P6_3/mmc", "property": "sound speeds, the Debye temperature, and rough estimates of the thermal conductivity", "method": {"name": "Christoffel's equation for sound, starting from the crystal as relaxed in RPBE", "program": "dft", "run_in": "RPBE", "by_quantity": ["Debye temperature, longitudinal speed of sound, transverse speed of sound: RPBE, from the elastic constants"], "in_general": "The elastic constants, from strained cells in the ground state's own method, give the speeds and the Debye temperature. Cahill's model gives the conductivity of a glass, and Slack's formula a rough one for the crystal, with no scattering calculated and the anharmonicity guessed from Poisson's ratio. In our test on 51 measured crystals, with r²SCAN's elastic constants, Slack's was typically off by a factor of 2.6, either way. The ground state's own program gives the stresses. Our own scripts fit the elastic constants to them, and apply the published formulas."}, "structure": {"cell": {"a": 3.683, "c": 5.734}, "sites": [["Tl", "2c", "1/3", "2/3", 0.25]], "relaxed_in": "RPBE", "starting_structure": "a measured one from the Crystallography Open Database"}, "values": {"longitudinal_sound_speed_of_a_polycrystal_in_km/s": 1.64, "shear_sound_speed_of_a_polycrystal_in_km/s": 0.71, "Debye_mean_of_the_sound_speeds_in_km/s": 0.79, "highest_sound_speed_in_any_direction_in_km/s": 1.91, "lowest_sound_speed_in_any_direction_in_km/s": 0.57, "acoustic_impedance_of_a_polycrystal_in_MRayl": 16.5, "Debye_temperature_from_the_elastic_constants_in_K": 72, "least_lattice_thermal_conductivity_at_300_K_by_Cahill's_model_in_W/(m_K)": 0.16, "lattice_thermal_conductivity_at_300_K_by_Slack's_formula_in_W/(m_K)": null}, "notes_on_the_results": {"notes": ["Sound, from the elastic constants by the DFT code's RPBE: in a polycrystal 1.64 km/s lengthwise and 0.71 in shear, from a bulk modulus of 20.3 GPa, a shear modulus of 5.1 GPa and a density of 10.08 g/cm³. Its acoustic impedance is 16.5 MRayl.", "The three waves' speeds in km/s are 1.56, 0.76 and 0.57 along a; 1.91, 0.76 and 0.76 along c. Over all directions they range from 0.57 to 1.91.", "Debye temperature: 72 K, from a mean speed of 0.79 km/s, which is over the single crystal's directions and weights the slowest waves most.", "Cahill's model gives 0.16 W/(m K) at 300 K for the conductivity that its lattice would have as a glass, which is roughly the least that it could have.", "In RPBE it is a metal, whose electrons carry and scatter heat, so Slack's estimate is left out."]}, "run_times": {"this_calculation": ["RPBE relaxation in a fixed cell for the elastic constants, 2 runs (2 atoms, 6,776 k-points, 1 step): 5 s each on 4 vCPUs (AMD EPYC).", "RPBE relaxation in a fixed cell for the elastic constants, 2 runs (2 atoms, 6,776 k-points): 11 s (3 steps) and 14 s (4 steps) on 16 vCPUs (AMD EPYC).", "Together these used 7.3 vCPU-minutes."]}}